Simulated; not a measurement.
{"material": "amorphous SiO₂/largely crystalline HfO₂ with an oxide layer of 50% Ga and 50% Mo", "family": "dipole layers between amorphous silica and largely crystalline hafnia", "design": {"dopant": "Ga", "codopant": "Mo", "share": 50}, "added_cations_1e14_per_cm2": {"Ga": 3.63, "Mo": 3.63}, "method": "Learned potentials made this structure. NEP89 quenched the two films, and PET-MAD relaxed them, and then, with every mass set to 25 u, melted the middle of the stack at 5000 K, held it at 3200 K for 4.5 ps, cooled it to 1400 K in 9 ps and then to 100 K, and relaxed it. r²SCAN at 500 eV (PAW, Γ point, dipole correction) then relaxed it for up to 12 steps, towards 0.12 eV/Å. Atoms tagged 0 stayed where the potentials put them, and those tagged 2 moved as one body. The undoped stacks' and crystalline oxides' values were calculated beforehand in the DFT code, with the same PAW files. A threshold shift is the vacuum step of a blank, which is the same stack with a layer of HfO₂, less this stack's.", "check_against_measurements": "This method missed its check: for six elements, differences between mean shifts were 0.32 V off, where 0.25 was allowed and predicting no change gives 0.44. That supports a large change's direction, and not its size. The other quantities are unchecked. No measured shift was compared for Ga. No measured shift was compared for Mo.", "limits": "There is no silicon channel, gate metal or fixed charge, and the layer was put at the interface by hand. The potentials have no explicit long-range electrostatics. PET-MAD's energies favour large dipoles more than r²SCAN's do, so it probably exaggerates differences between layers. The slab's free faces can set its gap. The melt's height is fixed by an assumed volume for each oxide, which the added thickness mostly repeats.", "note": "This is one small glass. Its step scatters from glass to glass by 0.6 to 1.2 V, depending on the layer, so only the mean of many is a prediction. A state's shares are as the DFT code divides it among the atoms, and another division would give other shares.", "zero_of_the_shifts": "The blank only adds HfO₂ to HfO₂, which should shift nothing, yet its vacuum step lies 0.26 ± 0.05 V from that of the stack with no layer, for an unknown cause. So the zero of these shifts is unsure by about that much, and those from the blank were mostly more negative than the measured ones.", "threshold_shift_of_all_cells_V": {"mean": -0.004, "standard_error": 0.075, "cells": 128, "mean_from_the_stack_with_no_layer": 0.261}, "r2SCAN": {"vacuum_step_hafnia_less_silica_eV": -2.97, "slab_gap_eV": 1.828, "highest_filled_state_shares": {"O": 0.95, "Si": 0.04, "Hf": 0.0, "Ga": 0.0, "Mo": 0.01}, "lowest_empty_state_shares": {"O": 0.39, "Si": 0.0, "Hf": 0.02, "Ga": 0.01, "Mo": 0.57}, "threshold_shift_V": 2.223, "largest_force_left_eV_per_angstrom": 0.117, "dopants": {"Ga": {"effective_coordination_number": 4.1, "oxygen_bond_angstrom": 1.859, "share_of_its_oxygens_on_Si": 0.08, "share_of_its_oxygens_on_Hf": 0.46}, "Mo": {"effective_coordination_number": 3.83, "oxygen_bond_angstrom": 1.763, "share_of_its_oxygens_on_Si": 0.2, "share_of_its_oxygens_on_Hf": 0.27}}, "Si_O_Si_bridges": 46, "oxygens_on_one_Si": 5, "O_O_bonds": 0}, "structure_from_the_learned_potentials": {"cell_angstrom": [10.5, 10.5, 30.0], "elements": "O Si Si O Si Si O O O O O O O O Si Si O Si O O Si O Si O O O O O O O O O Si Si Si Si O Si O O O O O O O O O Si Si Si O O Si O Si Si Si O O Si O Si O O O O O O O O Si O O O O Hf O Hf Hf O O Hf O O Hf O O O O O O O O O Hf O O O O Hf Hf O Hf Hf Hf O O Hf O Hf O O Hf Hf Hf O Hf O Hf Hf O Hf O O O O O O O O O O O O Hf O O Hf O O Hf Hf O O O O O O O O Ga Mo O O O O O Ga Mo O O O Ga Ga Mo Mo O O O O", "tags": "00111101010010011110101010000111100000111001111110000100010111100000100121211221211121122222111212121221122221222221121211111112212111122221121211111111111111111111111111", "positions_angstrom": [[3.792, 8.636, 7.814], [7.759, 6.128, 6.081], [9.593, 1.278, 9.636], [5.412, 9.318, 12.401], [10.433, 8.803, 9.084], [2.085, 9.453, 11.192], [2.529, 9.743, 5.885], [4.228, 5.199, 10.023], [0.84, 8.974, 7.688], [9.616, 7.393, 9.121], [9.82, 1.981, 8.216], [0.315, 0.647, 6.196], [0.957, 8.708, 10.336], [5.934, 2.507, 5.79], [5.158, 8.145, 8.555], [5.692, 0.382, 12.012], [8.778, 3.764, 11.973], [3.184, 1.133, 9.217], [4.356, 1.295, 12.197], [5.305, 6.587, 8.173], [0.836, 1.378, 12.179], [7.894, 6.068, 7.692], [5.086, 5.104, 11.417], [7.062, 10.428, 5.745], [6.31, 3.065, 9.824], [6.581, 5.103, 5.633], [7.075, 1.338, 7.942], [5.059, 8.904, 5.507], [7.426, 7.683, 5.672], [5.088, 8.296, 10.125], [3.045, 8.346, 11.864], [6.193, 0.514, 10.476], [7.698, 3.707, 10.563], [0.003, 4.905, 6.22], [1.467, 10.311, 6.969], [2.9, 5.617, 6.014], [6.392, 8.9, 7.812], [5.436, 4.038, 6.098], [4.243, 3.909, 12.159], [4.94, 6.579, 12.136], [8.41, 2.109, 10.332], [0.161, 3.307, 6.066], [8.515, 2.015, 5.894], [8.127, 3.822, 14.538], [6.723, 0.924, 13.167], [0.383, 1.456, 10.632], [3.076, 2.471, 10.142], [6.407, 1.151, 14.749], [6.102, 1.582, 9.216], [7.073, 1.446, 6.324], [10.377, 5.223, 7.818], [4.625, 1.343, 8.522], [3.629, 8.592, 6.178], [8.648, 4.777, 9.73], [6.535, 8.962, 6.173], [9.963, 1.967, 6.596], [4.356, 5.309, 8.437], [10.167, 1.751, 13.254], [9.2, 5.596, 5.498], [3.463, 2.57, 11.722], [3.017, 10.375, 10.237], [4.636, 8.092, 11.66], [9.499, 10.142, 9.34], [1.372, 5.433, 5.546], [4.016, 4.548, 5.427], [2.956, 5.472, 7.639], [5.168, 4.098, 7.713], [2.117, 0.875, 8.043], [2.029, 2.444, 12.477], [3.246, 7.139, 5.606], [9.157, 5.873, 8.671], [3.44, 4.949, 14.582], [4.272, 7.483, 24.573], [4.357, 3.945, 20.784], [0.774, 10.297, 24.528], [5.927, 0.183, 20.424], [4.234, 9.26, 20.944], [0.774, 3.677, 23.038], [4.274, 8.929, 23.051], [9.582, 3.759, 19.061], [6.026, 5.092, 22.557], [6.074, 5.4, 20.446], [6.204, 4.028, 18.93], [0.86, 6.476, 20.576], [4.273, 3.676, 23.041], [7.781, 1.266, 20.755], [8.885, 1.12, 18.446], [6.026, 10.342, 22.567], [0.773, 5.043, 24.513], [7.771, 10.296, 24.528], [7.776, 5.044, 24.514], [2.524, 5.091, 22.558], [7.791, 3.964, 20.923], [7.783, 6.464, 20.684], [2.441, 10.475, 20.502], [7.771, 2.239, 24.569], [2.724, 6.49, 18.662], [7.771, 7.484, 24.572], [7.696, 0.897, 15.68], [6.022, 6.339, 24.143], [7.704, 7.938, 19.082], [4.271, 2.237, 24.572], [0.774, 8.93, 23.054], [2.566, 5.337, 20.523], [8.818, 10.281, 16.874], [2.524, 2.562, 22.756], [9.524, 7.816, 22.762], [7.773, 8.93, 23.052], [9.522, 10.343, 22.572], [7.78, 2.672, 19.299], [6.022, 7.816, 22.761], [2.523, 10.343, 22.569], [9.523, 6.337, 24.144], [9.522, 1.095, 24.152], [2.523, 6.338, 24.143], [0.684, 9.19, 20.897], [9.514, 5.355, 20.426], [0.773, 2.239, 24.568], [9.471, 0.063, 20.352], [6.023, 1.091, 24.15], [2.498, 9.112, 19.036], [0.737, 7.915, 19.141], [7.763, 8.736, 17.242], [3.975, 1.252, 20.213], [0.786, 4.005, 20.984], [5.915, 9.279, 19.08], [7.869, 9.207, 20.76], [9.522, 2.564, 22.758], [4.277, 10.295, 24.525], [6.01, 6.777, 18.875], [4.274, 5.042, 24.514], [0.98, 7.995, 16.993], [0.284, 4.764, 13.67], [0.771, 1.22, 20.266], [4.325, 7.963, 19.244], [9.524, 5.091, 22.556], [6.021, 2.563, 22.757], [7.772, 3.678, 23.039], [2.524, 7.817, 22.761], [2.42, 3.871, 19.086], [4.5, 2.876, 18.974], [2.523, 1.094, 24.151], [4.266, 6.522, 20.723], [0.773, 7.483, 24.572], [10.221, 2.892, 15.617], [2.537, 2.209, 15.246], [4.305, 8.416, 17.068], [1.292, 2.103, 17.815], [1.254, 5.031, 16.432], [6.661, 4.796, 11.387], [4.083, 3.452, 15.306], [9.469, 3.535, 13.568], [4.054, 3.831, 17.16], [1.384, 10.345, 12.388], [9.49, 6.777, 18.896], [5.539, 2.452, 15.056], [1.374, 7.246, 14.388], [1.701, 5.356, 14.7], [4.021, 9.921, 16.233], [0.341, 0.184, 16.11], [6.061, 1.56, 18.872], [3.788, 0.709, 17.342], [0.729, 2.909, 19.447], [2.64, 5.004, 17.51], [1.018, 1.889, 16.107], [0.862, 8.606, 15.379], [5.397, 10.331, 15.151], [9.795, 9.334, 18.758], [2.531, 9.668, 15.22], [9.659, 8.829, 15.118]]}, "structure_after_r2SCAN": {"cell_angstrom": [10.5, 10.5, 30.0], "elements": "O Si Si O Si Si O O O O O O O O Si Si O Si O O Si O Si O O O O O O O O O Si Si Si Si O Si O O O O O O O O O Si Si Si O O Si O Si Si Si O O Si O Si O O O O O O O O Si O O O O Hf O Hf Hf O O Hf O O Hf O O O O O O O O O Hf O O O O Hf Hf O Hf Hf Hf O O Hf O Hf O O Hf Hf Hf O Hf O Hf Hf O Hf O O O O O O O O O O O O Hf O O Hf O O Hf Hf O O O O O O O O Ga Mo O O O O O Ga Mo O O O Ga Ga Mo Mo O O O O", "tags": "00111101010010011110101010000111100000111001111110000100010111100000100121211221211121122222111212121221122221222221121211111112212111122221121211111111111111111111111111", "positions_angstrom": [[3.792, 8.636, 7.814], [7.759, 6.128, 6.081], [9.608, 1.274, 9.635], [5.417, 9.319, 12.408], [10.439, 8.797, 9.079], [2.11, 9.426, 11.173], [2.529, 9.743, 5.885], [4.253, 5.183, 10.029], [0.84, 8.974, 7.688], [9.617, 7.392, 9.125], [9.82, 1.981, 8.216], [0.315, 0.647, 6.196], [0.973, 8.692, 10.326], [5.934, 2.507, 5.79], [5.158, 8.145, 8.555], [5.701, 0.385, 12.034], [8.807, 3.775, 12.025], [3.187, 1.122, 9.217], [4.374, 1.306, 12.246], [5.305, 6.587, 8.173], [0.861, 1.331, 12.162], [7.894, 6.068, 7.692], [5.088, 5.089, 11.431], [7.062, 10.428, 5.745], [6.345, 3.065, 9.806], [6.581, 5.103, 5.633], [7.075, 1.338, 7.942], [5.059, 8.904, 5.507], [7.426, 7.683, 5.672], [5.1, 8.298, 10.126], [3.062, 8.318, 11.861], [6.198, 0.545, 10.502], [7.716, 3.702, 10.569], [0.003, 4.905, 6.22], [1.467, 10.311, 6.969], [2.9, 5.617, 6.014], [6.392, 8.9, 7.812], [5.436, 4.038, 6.098], [4.209, 3.924, 12.192], [4.976, 6.575, 12.138], [8.452, 2.119, 10.372], [0.161, 3.307, 6.066], [8.515, 2.015, 5.894], [8.121, 3.496, 14.598], [6.73, 0.895, 13.221], [0.412, 1.436, 10.622], [3.084, 2.445, 10.173], [6.438, 1.084, 14.809], [6.1, 1.585, 9.209], [7.073, 1.446, 6.324], [10.377, 5.223, 7.818], [4.625, 1.343, 8.522], [3.629, 8.592, 6.178], [8.648, 4.799, 9.76], [6.535, 8.962, 6.173], [9.963, 1.967, 6.596], [4.356, 5.309, 8.437], [10.167, 1.661, 13.234], [9.2, 5.596, 5.498], [3.464, 2.563, 11.75], [3.047, 10.356, 10.234], [4.658, 8.086, 11.656], [9.511, 10.14, 9.351], [1.372, 5.433, 5.546], [4.016, 4.548, 5.427], [2.956, 5.472, 7.639], [5.168, 4.098, 7.713], [2.117, 0.875, 8.043], [2.029, 2.411, 12.51], [3.246, 7.139, 5.606], [9.157, 5.873, 8.671], [3.405, 4.874, 14.776], [4.348, 7.632, 24.74], [4.438, 4.069, 20.972], [0.851, 10.447, 24.695], [6.005, 0.271, 20.568], [4.312, 9.387, 21.1], [0.85, 3.827, 23.205], [4.351, 9.078, 23.218], [9.665, 3.834, 19.24], [6.102, 5.242, 22.724], [6.164, 5.519, 20.613], [6.276, 4.139, 19.1], [0.956, 6.584, 20.719], [4.349, 3.826, 23.208], [7.869, 1.4, 20.917], [8.92, 1.184, 18.575], [6.102, 10.492, 22.734], [0.849, 5.192, 24.68], [7.848, 10.446, 24.695], [7.852, 5.193, 24.68], [2.6, 5.241, 22.724], [7.868, 4.088, 21.081], [7.871, 6.587, 20.868], [2.515, 10.555, 20.657], [7.847, 2.388, 24.736], [2.88, 6.502, 18.788], [7.847, 7.633, 24.739], [7.734, 0.831, 15.743], [6.099, 6.488, 24.31], [7.792, 8.045, 19.252], [4.348, 2.386, 24.738], [0.85, 9.08, 23.221], [2.662, 5.448, 20.673], [8.891, 10.325, 16.979], [2.6, 2.712, 22.923], [9.6, 7.966, 22.929], [7.85, 9.08, 23.219], [9.598, 10.492, 22.739], [7.851, 2.768, 19.442], [6.099, 7.965, 22.927], [2.599, 10.493, 22.736], [9.599, 6.487, 24.31], [9.598, 1.245, 24.319], [2.599, 6.488, 24.31], [0.756, 9.313, 21.069], [9.593, 5.45, 20.586], [0.85, 2.389, 24.735], [9.537, 0.184, 20.508], [6.099, 1.241, 24.317], [2.564, 9.158, 19.21], [0.783, 8.018, 19.304], [7.845, 8.8, 17.402], [4.016, 1.353, 20.329], [0.863, 4.117, 21.146], [5.988, 9.375, 19.226], [7.916, 9.345, 20.933], [9.599, 2.713, 22.925], [4.354, 10.444, 24.692], [6.107, 6.873, 19.05], [4.351, 5.192, 24.681], [1.017, 7.948, 17.182], [0.252, 4.653, 13.838], [0.841, 1.319, 20.425], [4.409, 8.039, 19.373], [9.6, 5.241, 22.723], [6.098, 2.713, 22.924], [7.848, 3.828, 23.206], [2.6, 7.967, 22.928], [2.522, 3.946, 19.274], [4.579, 2.991, 19.161], [2.6, 1.243, 24.318], [4.345, 6.651, 20.894], [0.85, 7.633, 24.739], [10.314, 2.72, 15.695], [2.613, 2.108, 15.357], [4.396, 8.348, 17.193], [1.383, 2.2, 17.983], [1.278, 4.962, 16.637], [6.657, 4.732, 11.438], [4.115, 3.374, 15.435], [9.47, 3.404, 13.592], [4.113, 3.785, 17.301], [1.418, 10.312, 12.378], [9.559, 6.844, 19.065], [5.557, 2.361, 15.179], [1.276, 7.114, 14.588], [1.646, 5.233, 14.874], [4.074, 9.794, 16.264], [0.508, 0.111, 16.414], [6.124, 1.658, 19.046], [3.799, 0.562, 17.368], [0.825, 3.008, 19.608], [2.728, 5.015, 17.634], [1.134, 1.827, 16.296], [0.897, 8.527, 15.546], [5.456, 10.238, 15.207], [9.823, 9.396, 18.958], [2.57, 9.495, 15.253], [9.72, 8.898, 15.284]]}, "run_times": ["melt and quench of 2 cells with the learned potential PET-MAD, 64 runs (170 atoms): 2,516 to 6,238 s each on 4 vCPUs (AMD EPYC, Intel Xeon).", "r²SCAN relaxation, 128 runs (170 atoms): 104 to 777 s each on 16 vCPUs (AMD EPYC, Intel Xeon).", "HSE06 single point, 4 runs (170 atoms): 717 to 987 s each on 16 vCPUs (AMD EPYC, Intel Xeon)."]}